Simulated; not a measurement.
{"subject": "Diffusion of one Ag adatom at a B step (with a triangular microfacet) of Ru(0001)", "series": ["Adatoms at a B step (with a triangular microfacet) of Ru(0001), in which the adatom changes", "Ag adatoms at a B step (with a triangular microfacet) of metals' close-packed faces, in which the substrate's metal changes"], "substrate": "The cell has Ru₁₀₈ and one adatom, in 8.07 × 19.12 Å at 90°, and is 24.6 Å high. It was cut from the hcp crystal (a = 2.691 Å in PBEsol, and r²SCAN+rVV10's c/a of 1.577), with close-packed rows along x, and its lowest 54 atoms are held. The slab is the vicinal (1 0 -1 8) face, whose straight steps have no kinks and lie only four or five rows apart. The clean slab was relaxed in each semilocal method, also from one random shake, which found nothing lower by over 0.02 eV. No other reconstruction was tried, whatever the real face does.", "method": {"PBEsol": "Plane-wave PAW in the DFT code, with a cutoff of 420 eV (the middle of a smooth one), 4 × 2 k-points shifted off Γ, Gaussian smearing of 0.15 eV extrapolated to zero, and a dipole correction. Sites and saddles were run without spin, unless a test of each found a lower magnetic state. Each site and saddle is converged to 0.03 eV/Å on DFT's own forces, and each saddle's DFT curvature along its path is negative or nearly zero, unless a doubt says otherwise. Forces had an SCF tolerance of 1e-6 eV an atom, which is looser than the default. Each energy had the default, and the program's search for lower electronic states. In a magnetic slab that search keeps the order of the slab's moments.", "r²SCAN+rVV10": "Converged in the same way at its own lattice constant (+0.2%), with a cutoff of 450 eV. Its points began at PBEsol's, and it had no search of its own for other sites or paths.", "RPBE": "Converged in the same way at its own lattice constant (+1.6%), with a cutoff of 420 eV. Its points began at PBEsol's, and it had no search of its own for other sites or paths.", "search": "The learned potential PET-MAD-S v1.6.0 and then PET-OMAD-S v1.0.0, corrected to this case's 45 PBEsol points, proposed the structures. From 17 unlike places it found 8 sites and traced 5 paths between sites, and 3 exchanges with one surface atom, of which DFT followed the lowest if it came within about 0.6 eV of the hops. Every energy here is DFT's, but which sites a saddle joins, and the stability of each point in other directions, rest on that corrected potential. An exchange that DFT didn't follow can still end far below the adatom's lowest site.", "left_out": "The energies have no zero-point or thermal part, and no spin–orbit coupling. The cell is neutral, and the surface has no defects but those named."}, "known_errors": ["Against 5 measured barriers along steps, r²SCAN+rVV10's median error is 35% (0.27 eV), and against 10 measured Ehrlich–Schwoebel barriers it is 0.15 eV (120% of their mean size), with 0.68 eV the worst. PBEsol's are 39% and 136%, and RPBE's 30% and 98%. Always guessing the median measured value would err by 18% and 0.05 eV (44%), so both miss our marks. It was noticed afterwards that one measured descent probably counts from a trap at the step's brink. Counted so, r²SCAN+rVV10's median error falls to 0.10 eV (85%), which still misses. Real steps have kinks, at which descent can be easier. On flat faces, mostly of metals, r²SCAN+rVV10's barriers have a median error of 26% against 87 measurements, which misses our mark of 20%.", "Against 26 measured adsorption energies of metal atoms, nearly all on metals, r²SCAN+rVV10's median error is 26% (0.53 eV; always guessing the measured median gives 15%), and it binds too strongly in 21. That misses our mark of 10%.", "A harder search from other starts, begun on another potential, was made for 7 random cases of this sort (1 slower one had not ended, and may do worse). It changed none of 27 barriers by over 0.03 eV, and 1 more had a value in only one of the searches. Rearranged structures are only met by chance, and it met one over 0.1 eV below the usual search's lowest in none of those cases.", "In 4 random cases at steps, one more layer with a finer k-mesh and more vacuum changed barriers by a mean of 0.02 eV (4% of their mean size) and at most 0.05 eV, and adsorption energies by a mean of 0.01 eV (1% or less of their mean size) and at most 0.01 eV. It changed one case's Ehrlich–Schwoebel barriers by more, from +0.09 to -0.06 eV by a hop, and from -0.07 to -0.16 by exchange. Wider terraces weren't tried. "], "meanings": "An adsorption energy is from the clean slab and the free atom, and is negative where the atom binds. The terrace's hop runs along the step, between the first and second rows behind the edge's own. A barrier for descending counts from the lowest site at the brink, or from the terrace's if the brink has none. An Ehrlich–Schwoebel barrier is the descent's saddle less that of the terrace's hop. In an exchange the adatom takes the place of an atom of the edge, and pushes it out to the step's foot. Exchange on the terrace and along the foot isn't covered, though on some (100) faces it is the terrace's easier move.", "doubts": ["Some of these results are doubtful; see the notes after them."], "energies_eV": {"barrier for hopping on the terrace": {"PBEsol": 0.08, "r²SCAN+rVV10": 0.077, "RPBE": 0.059}, "barrier for hopping along the step's foot": {"PBEsol": 0.431, "r²SCAN+rVV10": 0.392, "RPBE": 0.319}, "barrier for descending by a hop": {"PBEsol": 0.559, "r²SCAN+rVV10": 0.565, "RPBE": 0.433}, "Ehrlich–Schwoebel barrier, by a hop": {"PBEsol": 0.535, "r²SCAN+rVV10": 0.561, "RPBE": 0.42}, "energy at the step's foot, from the terrace": {"PBEsol": -0.45, "r²SCAN+rVV10": -0.426, "RPBE": -0.256}, "adsorption energy at the step's foot": {"PBEsol": -3.361, "r²SCAN+rVV10": -3.395, "RPBE": -2.36}}, "agreement_between_methods": ["The barrier for hopping along the step's foot spans 0.112 eV among these 3 methods, or 29% of their mean size.", "The adsorption energy at the step's foot spans 1.035 eV among these 3 methods, or 34% of their mean size.", "They agree on the sign of each energy that more than one of them gives."], "rates_per_second": {"about": "At 25, 100, 250 and 400 °C, for crossing one copy of that saddle from the site that its barrier counts from, by transition-state theory with no tunnelling or recrossing. Every method takes PBEsol's prefactors, which treat the adatom alone, on a held slab, as a quantum harmonic oscillator. The prefactors haven't been checked against measurements, and an error of 0.1 eV in a barrier changes a rate 49-fold at 25 °C and 5.6-fold at 400 °C.", "hopping on the terrace": {"prefactor": "1.2e12, 1.2e12, 1.2e12, 1.2e12 (from vibrations of 1.6, 1.6 and 4.2 THz at the site, and 2.1 and 4.3 THz across the saddle)", "note": "The barrier is under 3 kT from 25 °C in r²SCAN+rVV10 and RPBE, and from 100 °C in PBEsol. The motion is then no longer by separate hops, and the rate is only a scale.", "PBEsol": "5.3e10, 1.0e11, 2.0e11, 3.0e11", "r²SCAN+rVV10": "6.0e10, 1.1e11, 2.2e11, 3.2e11", "RPBE": "1.2e11, 1.9e11, 3.2e11, 4.3e11", "fastest_over_slowest": "2.3, 1.9, 1.6, 1.4"}, "hopping along the step's foot": {"prefactor": "1.7e12, 1.7e12, 1.7e12, 1.7e12 (from vibrations of 1.8, 2.9 and 3.9 THz at the site, and 3.3 and 3.8 THz across the saddle)", "PBEsol": "8.6e4, 2.5e6, 1.2e8, 9.8e8", "r²SCAN+rVV10": "3.9e5, 8.4e6, 2.8e8, 1.9e9", "RPBE": "6.7e6, 8.1e7, 1.4e9, 6.8e9", "fastest_over_slowest": "78, 33, 12, 6.9"}, "descending by a hop": {"prefactor": "1.2e12, 1.2e12, 1.2e12, 1.2e12 (from vibrations of 1.5, 1.7 and 4.3 THz at the site, and 2.2 and 4.0 THz across the saddle)", "PBEsol": "4.2e2, 3.3e4, 4.8e6, 7.6e7", "r²SCAN+rVV10": "3.3e2, 2.7e4, 4.2e6, 6.9e7", "RPBE": "5.6e4, 1.7e6, 7.9e7, 6.7e8", "fastest_over_slowest": "1.7e2, 61, 19, 9.7"}}, "sites_and_saddles_in_PBEsol": {"terrace site": {"nearest_neighbours_A": "3 Ru at 2.71", "distance_beyond_the_edge's_row_A": -3.76, "height_over_the_edge's_row_A": 2.22, "most_displaced_atom_of_the_slab": "Ru, by 0.02 Å", "adatom's_Bader_charge_e": 0.01, "adatom's_Hirshfeld_moment_muB": 0.0, "change_in_the_work_function_eV": -0.27, "atoms_around_the_adatom_A": "Ag 0.00 0.00 0.00; Ru -1.36 -0.30 -2.32; Ru 1.36 -0.30 -2.32; Ru 0.00 2.02 -1.80; Ru 0.00 -2.55 -2.82; Ru -2.69 2.00 -1.80; Ru 2.69 2.00 -1.80"}, "saddle on the terrace": {"energy_over_the_terrace_site_eV": 0.08, "nearest_neighbours_A": "2 Ru at 2.64", "distance_beyond_the_edge's_row_A": -3.37, "height_over_the_edge's_row_A": 2.25, "most_displaced_atom_of_the_slab": "Ru, by 0.04 Å", "adatom's_Bader_charge_e": 0.02, "adatom's_Hirshfeld_moment_muB": 0.0, "change_in_the_work_function_eV": -0.28, "adatom's_rough_share_of_the_motion_along_the_path": 0.99, "atoms_around_the_adatom_A": "Ag 0.00 0.00 0.00; Ru 0.67 -0.69 -2.46; Ru -0.72 1.65 -1.93; Ru 1.98 1.61 -1.90; Ru -2.03 -0.67 -2.41; Ru 0.65 3.79 -1.45; Ru 3.34 -0.67 -2.43"}, "site at the brink": {"energy_over_the_terrace_site_eV": 0.056, "nearest_neighbours_A": "2 Ru at 2.70, 1 Ru at 2.73", "distance_beyond_the_edge's_row_A": -1.53, "height_over_the_edge's_row_A": 2.24, "most_displaced_atom_of_the_slab": "Ru, by 0.02 Å", "adatom's_Bader_charge_e": 0.0, "adatom's_Hirshfeld_moment_muB": 0.0, "change_in_the_work_function_eV": -0.27, "atoms_around_the_adatom_A": "Ag 0.00 0.00 0.00; Ru -1.36 -0.18 -2.32; Ru 1.36 -0.18 -2.32; Ru 0.00 2.01 -1.85; Ru 0.00 -2.47 -2.82; Ru -2.70 1.99 -1.83; Ru 2.70 1.99 -1.83"}, "saddle of the descent by a hop": {"energy_over_the_terrace_site_eV": 0.616, "nearest_neighbours_A": "2 Ru at 2.63", "distance_beyond_the_edge's_row_A": 1.31, "height_over_the_edge's_row_A": 1.83, "most_displaced_atom_of_the_slab": "Ru, by 0.06 Å", "adatom's_Bader_charge_e": -0.03, "adatom's_Hirshfeld_moment_muB": 0.0, "change_in_the_work_function_eV": -0.19, "adatom's_rough_share_of_the_motion_along_the_path": 0.99, "atoms_around_the_adatom_A": "Ag 0.00 0.00 0.00; Ru -1.39 -0.86 -2.06; Ru 1.40 -0.86 -2.06; Ru 0.00 0.47 -3.81; Ru 0.00 -3.02 -2.55; Ru -1.35 2.71 -3.39; Ru 1.35 2.71 -3.39"}, "site at the step's foot": {"energy_over_the_terrace_site_eV": -0.45, "nearest_neighbours_A": "1 Ru at 2.73, 2 Ru at 2.77, 1 Ru at 2.82, 1 Ru at 2.83", "distance_beyond_the_edge's_row_A": 2.46, "height_over_the_edge's_row_A": 0.21, "most_displaced_atom_of_the_slab": "Ru, by 0.04 Å", "adatom's_Bader_charge_e": -0.04, "adatom's_Hirshfeld_moment_muB": 0.0, "change_in_the_work_function_eV": -0.08, "atoms_around_the_adatom_A": "Ag 0.00 0.00 0.00; Ru 0.00 -1.02 -2.53; Ru -1.35 1.25 -2.07; Ru 1.36 1.25 -2.07; Ru -1.36 -2.37 -0.73; Ru 1.37 -2.36 -0.73; Ru -2.69 -1.01 -2.49; Ru 2.70 -1.01 -2.49; Ru 0.00 3.54 -1.57"}, "saddle along the step's foot": {"energy_over_the_terrace_site_eV": -0.019, "nearest_neighbours_A": "1 Ru at 2.58, 1 Ru at 2.63", "distance_beyond_the_edge's_row_A": 2.55, "height_over_the_edge's_row_A": 0.35, "most_displaced_atom_of_the_slab": "Ru, by 0.07 Å", "adatom's_Bader_charge_e": 0.02, "adatom's_Hirshfeld_moment_muB": 0.0, "change_in_the_work_function_eV": -0.11, "adatom's_rough_share_of_the_motion_along_the_path": 0.99, "atoms_around_the_adatom_A": "Ag 0.00 0.00 0.00; Ru 0.00 1.22 -2.27; Ru 0.00 -2.48 -0.88; Ru -1.35 -1.06 -2.63; Ru 1.35 -1.06 -2.63; Ru -2.69 1.18 -2.22; Ru 2.69 1.18 -2.22; Ru -2.68 -2.42 -0.89; Ru 2.69 -2.42 -0.89; Ru -1.34 3.49 -1.73; Ru 1.34 3.49 -1.73"}}, "clean_surface": {"work_function_eV": {"PBEsol": 4.85, "r²SCAN+rVV10": 4.81, "RPBE": 4.54}, "largest_Hirshfeld_moment_of_an_atom_muB": {"PBEsol": 0.0, "r²SCAN+rVV10": 0.88, "RPBE": 0.0}}, "free_atom": {"moment_muB": {"PBEsol": 1.0, "r²SCAN+rVV10": 1.0, "RPBE": 1.0}}, "notes_on_the_results": {"doubts": ["The clean slab is magnetic in r²SCAN+rVV10 (up to 0.88 μB on an atom), but not in PBEsol and RPBE. That magnetism may be an error of the functional, which its values then carry."]}, "run_times": ["r²SCAN+rVV10 relaxation of a bulk metal in the DFT code (2 atoms): 12 s on 8 vCPUs (AMD EPYC).", "r²SCAN+rVV10 relaxation of a clean slab (108 atoms): 2,992 s on 32 vCPUs (AMD EPYC).", "PBEsol relaxation of a bulk metal in the DFT code (2 atoms): 8 s on 8 vCPUs (AMD EPYC).", "PBEsol relaxation of a clean slab, 2 runs (108 atoms): 155 to 531 s each on 16 vCPUs (AMD EPYC).", "search for sites and paths on the learned potential PET-MAD-S v1.6.0 (109 atoms): 415 s on 8 vCPUs (AMD EPYC).", "PBEsol single points that steer the search in the DFT code, 6 runs (109 atoms): 85 to 752 s each on 16 vCPUs (AMD EPYC, AMD EPYC 9755, Intel Xeon).", "search for sites and paths on the learned potential PET-OMAD-S v1.0.0, corrected to the DFT points so far, 5 runs (109 atoms): 179 to 502 s each on 8 vCPUs (AMD EPYC).", "PBEsol points that settle a minimum, and its search for lower states, in the DFT code, 4 runs (109 atoms): 647 to 1,665 s each on 16 vCPUs (Intel Xeon).", "PBEsol points that settle a saddle, and its search for lower states, in the DFT code, 5 runs (109 atoms): 609 to 1,301 s each on 16 vCPUs (AMD EPYC, Intel Xeon).", "PBEsol single point of a clean slab, with the search for lower states, in the DFT code (108 atoms): 461 s on 16 vCPUs (AMD EPYC).", "PBEsol states of a free atom in the DFT code (1 atoms): 9 s on 8 vCPUs (AMD EPYC).", "PBEsol single points for the adatom's vibrations in the DFT code, 6 runs (109 atoms): 343 to 1,131 s each on 16 vCPUs (AMD EPYC, AMD EPYC 9755, Intel Xeon 6975P-C, Intel Xeon Platinum 8175M).", "r²SCAN+rVV10 single point of a clean slab, with the search for lower states, in the DFT code (108 atoms): 7,293 s on 16 vCPUs (AMD EPYC).", "r²SCAN+rVV10 states of a free atom in the DFT code (1 atoms): 28 s on 8 vCPUs (AMD EPYC).", "r²SCAN+rVV10 points that settle a minimum, and its search for lower states, in the DFT code, 3 runs (109 atoms): 2,074 to 8,109 s each on 32 vCPUs (AMD EPYC, Intel Xeon).", "r²SCAN+rVV10 points that settle a saddle, and its search for lower states, in the DFT code, 3 runs (109 atoms): 3,497 to 7,134 s each on 32 vCPUs (AMD EPYC, Intel Xeon).", "RPBE relaxation of a bulk metal in the DFT code (2 atoms): 8 s on 8 vCPUs (AMD EPYC).", "RPBE relaxation of a clean slab, 2 runs (108 atoms): 160 to 691 s each on 16 vCPUs (AMD EPYC).", "RPBE single point of a clean slab, with the search for lower states, in the DFT code (108 atoms): 752 s on 16 vCPUs (AMD EPYC).", "RPBE states of a free atom in the DFT code (1 atoms): 10 s on 8 vCPUs (AMD EPYC).", "RPBE points that settle a minimum, and its search for lower states, in the DFT code, 3 runs (109 atoms): 945 to 1,400 s each on 16 vCPUs (Intel Xeon).", "RPBE points that settle a saddle, and its search for lower states, in the DFT code, 3 runs (109 atoms): 640 to 2,272 s each on 16 vCPUs (AMD EPYC, Intel Xeon)."]}